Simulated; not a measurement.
{"formula": "Li2Ti6O13", "space_group": "C2/m", "property": "point defect", "of": {"defect": "F on O's site", "site": ["O", "4i", 0.1584, 0, 0.9049]}, "method": {"name": "r²SCAN supercell at one k-point, searched from several starting structures in PBEsol, relaxed in VASP, given its energies by single points in our DFT code, corrected for its size, and set against HSE06's band edges", "program": "VASP 6.6.1 for the supercells' structures, with our DFT code for their energies, our DFT code for the band edges and the permittivity, and pydefect 0.10.1 for the correction", "known_error": "Twenty donors' levels were 0.15 eV from measured ones on average, but the seven deeper than 0.1 eV were 0.4 off and the worst 1.4; formation energies were 0.5 eV off for Schottky and Frenkel pairs, nearly all in halides, and a like calculation of neutral oxygen vacancies was 0.8 eV off. All those tests but the oxygen vacancies' had VASP's energies for the supercells, and not our DFT code's. The cells weren't relaxed again in our DFT code, which would usually change the energies only slightly. A capture's relaxation and emission peak are more sensitive to that."}, "notes": ["Only the nearest neighbours are listed, so longer bonds may be left out. In such a compound of Ti, HSE06's gap may be too wide as well as too narrow, and the levels' depths err with it. The edges' error also passes into the formation energies of charged states, and of those with a shallow or localised carrier.", "The remaining notes are on the crystal's structure and ground state.", "In a wide-gap oxide of Ti, V, Nb, Ta, Mo or W, the gap in r²SCAN is typically 0 to 15% below the measured edge of absorption, by our tests."], "caution": "Some of these results are doubtful; see the notes after them.", "values": {"host_band_gap_eV": 4.63, "stable_charges": [1, 0], "further_charges_may_be_stable": true, "transition_levels": [{"charges": "+1/0", "above_valence_band_eV": 3.9, "below_conduction_band_eV": 0.73, "kind": "electron localised at the defect"}], "formation_energy_with_fermi_level_at_valence_band_top_eV": {"+1": -3.25, "0": 0.65}, "formation_energy_with_fermi_level_in_mid_gap_eV": -0.93, "growth_for_these_energies": {"favours_the_defect": "most", "chemical_potentials_from_elements_at_0_K_eV": {"F": -4.56, "O": -3.68}, "in_equilibrium_with": ["the phases into which the crystal would decompose, in its place", "solid TiO₂ from the Materials Project", "solid Li₂TiO₃ from the Materials Project", "solid LiF from the Materials Project", "solid Li₅Ti₇O₁₆ (structure by analogy)"]}, "unpaired_electrons": {"+1": 0, "0": 1}, "capture_of_a_carrier": {"charge_before": 0, "captures": "hole", "zero_phonon_line_eV": 3.9, "relaxation_energy_eV": 0.78, "mean_phonon_energy_meV": 88, "huang_rhys_factor": 8.9, "classical_barrier_to_nonradiative_capture_eV": 3.14, "emission_peak_if_radiative_eV": 3.12, "emission_width_at_300_K_eV": 0.64}}, "structure": {"cell": {"a": 15.377, "b": 3.743, "c": 9.163, "beta": 99.5}, "sites": [["Li", "4i", 0.049, 0, 0.7527], ["Ti", "4i", 0.115, 0, 0.0939], ["Ti", "4i", 0.167, 0, 0.4354], ["Ti", "4i", 0.2295, 0, 0.7711], ["O", "2a", 0, 0, 0], ["O", "4i", 0.0736, 0, 0.2879], ["O", "4i", 0.1292, 0, 0.6129], ["O", "4i", 0.1584, 0, 0.9049], ["O", "4i", 0.2389, 0, 0.2432], ["O", "4i", 0.2958, 0, 0.5725], ["O", "4i", 0.3531, 0, 0.8878]], "relaxed_in": "r²SCAN", "starting_structure": "a measured one from the Crystallography Open Database"}, "ground_state": {"method": "r²SCAN", "program": "our DFT code", "energy_above_hull_meV_per_atom": 27, "magnetic_order": "none"}, "notes_on_the_results": {"notes": ["Charges from +1 to −1 were calculated, in a supercell of 63 atoms whose images lie 9.5 Å apart. There, at one mean-value k-point, away from Γ, VASP relaxed 13 defect structures with PBEsol, and then, with r²SCAN, the best at each charge that the defect held. A relaxation stops, often at its first step in the second functional, once it is predicted to gain under 4 meV more in the first or 8 meV in the second, and that gain is counted. One that runs out of steps may have up to 50 meV left. The size correction (after Kumagai and Oba) uses a static permittivity of 15 to 43 by axis. Of three sites it is on the one that is lowest at a charge of +1, by 0.15 and 0.41 eV in PBEsol. Its other charges were started only there, and on another site its levels may differ. Of the seven sites that O has, only three were calculated.", "Aligned by the mean electrostatic potential, HSE06's valence-band top lies 0.66 eV below r²SCAN's, and its conduction-band bottom 0.57 eV above r²SCAN's, whose gap is 3.41 eV with the supercell's settings. Unless it is said below, a deep level stays put while those edges move, so its depth changes by that edge's shift.", "The formation energies and levels are from single points in our DFT code with r²SCAN, at the same k-point, on the structures that VASP relaxed: the perfect cell's and the defect's at charges of +1 and 0, and also as the trapped electron distorts it. The elements' energies are our DFT code's too, as the chemical potentials are. The structures, the spins, the orbitals that decide which states count and the relaxation that follows a capture are VASP's. So are r²SCAN's own gap and band edges above, and the energy by which the perfect crystal traps a carrier, which therefore compares only roughly with the energies here. Any other structure's energy is VASP's, plus the two codes' difference at the nearest of those charges.", "At the level (+1/0) the electron is localised on a single Ti (one with 1 F and 5 O neighbours). Its energy is taken from the orbital that it fills, in the distorted cell with that orbital empty, since r²SCAN would spread it out, and moves with the conduction-band bottom from r²SCAN to HSE06. It isn't known whether the defect can turn negative, since no starting structure put a second electron into the first one's distortion.", "At a charge of +1, it has 2 Ti at 1.95 to 2.15 Å and 1 Li at 2.01 Å, where O had 2 Ti at 1.77 to 1.96 Å and 1 Li at 2.00 Å. At a charge of 0 the defect has the localised electron. 80% of its orbital is on one Ti. The Ti's 5 bonds to O, of 1.90 to 1.99 Å, lengthen by between 0.03 and 0.08 Å, and its bond to F, of 1.95 Å, lengthens by 0.05 Å.", "These energies put the crystal 27 meV per atom above its competing phases of other formulas, which is within the functional's error, so it is taken as level with them, which narrows the chemical potentials' range or fixes them.", "At a charge of 0 the defect can capture a hole from the valence-band top, which frees 3.90 eV. The atoms then move, by 0.9 amu^½ Å in mass-weighted distance, and give 0.78 eV to phonons, so the emission peaks at 3.12 eV. Of that relaxation, 0.34 eV is the correction for the cell's size, mostly for the ions' polarisation beyond it. The motion and its forces are only those within the cell. By the forces that set off that motion, the phonons' mean energy is 88 meV, and so the Huang–Rhys factor is 8.9. That makes the band 0.61 eV wide at half its height in the cold, and 0.64 eV at 300 K. The two states' parabolas cross 3.1 eV up, which is the classical barrier to capture without light. Any error in HSE06's gap passes into these energies. Stiff modes rule the phonons' mean energy, so the Huang–Rhys factor is a lower bound. The hole is taken from its band's edge, though by this method it first traps itself in this crystal, by 0.76 eV, which would lower the zero-phonon line by as much. In our tests in GaN, this method's emission peaks were 0.15 to 0.9 eV too low.", "At a charge of −1 the extra electrons spread widely from each of the search's usual starting structures that settled in PBEsol, whose conduction band lies too low. So four distorted starting structures were relaxed again at a k-point where that band lies 0.06 eV higher. None gave a settled structure with those electrons localised in the gap. A DX centre isn't ruled out.", "These further numbers aren't settled. A state at a charge of −1 isn't counted, since some of the charge is in a band. If it is counted, then by r²SCAN's own states, at +1, 0 and −1, without the trapped one, (+1/−1) lies 0.31 eV below the conduction-band bottom. A carrier in a wide orbital is counted from its band edge there, and moves with it from r²SCAN to HSE06. The energy of so spread an electron depends on the cell. At its one k-point, the perfect crystal's lowest empty level lies 0.02 eV above the conduction-band bottom.", "By this method an electron also traps itself in the perfect crystal, by 0.43 eV, so no more than the rest of its depth binds it to the defect.", "F₂ and O₂ are taken as no richer than at 1000 K and 1 bar, and all else is at 0 K. With the Fermi level less than 3.25 eV above the valence-band top its energy is below zero, so it would form until it had pushed the Fermi level back."]}, "run_times": {"this_property": ["Our DFT code, r²SCAN single point (21 atoms, 36 k-points): 12 s on 4 vCPUs (Intel Xeon).", "Our DFT code, HSE06 single point with band energies (21 atoms, 25 k-points, bands at 5 k-points): 92 s on 16 vCPUs (Intel Xeon).", "Our DFT code, r²SCAN single point with band energies (21 atoms, 80 k-points, bands at 4 k-points): 22 s on 4 vCPUs (Intel Xeon).", "Our DFT code, r²SCAN DFPT Γ-point phonons, permittivity and Born charges with their ground state (21 atoms, 36 k-points, further k-points of its own for the field's response): 48 s on 16 vCPUs (AMD EPYC).", "pydefect, finite-size charge corrections, 20 runs: 2 to 4 s each on 4 vCPUs, summing to 49 s.", "Our DFT code, r²SCAN single point, 4 runs (63 atoms, 1 k-point): from 11 s to 30 s (spin-polarised) on 4 vCPUs (Intel Xeon), summing to 68 s.", "Our DFT code, r²SCAN single point with band energies (21 atoms, 80 k-points, bands at 13 k-points): 15 s on 4 vCPUs (Intel Xeon).", "Its runs, timed or not, include those on the perfect crystal, and any on an element, but not those behind its hull of competing phases."]}}